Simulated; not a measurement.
{"formula": "Cu6OF11", "space_group": "P1", "property": "band gap and magnetic moments under pressure", "method": {"name": "r²SCAN, from cells of slightly less and more volume with the shape and atoms relaxed, at 0 K", "program": "dft", "known_error": "In our tests of r²SCAN on nine mostly stiff crystals without moments, the gap's dE/d ln V was on average 1.0 eV from the measured one and its dE/dP 7 meV per GPa, though a soft crystal's error per GPa can be many times that, and those tests say nothing of a magnet's slopes."}, "notes": ["The remaining notes are on the crystal's structure and ground state.", "r²SCAN can choose the wrong magnetic order, or give one to a crystal that really has none."], "caution": "The crystal's structure or ground state is in some doubt; see the notes after the results.", "structure": {"cell": {"a": 3.218, "b": 6.539, "c": 10.141, "alpha": 71.06, "beta": 84.96, "gamma": 84.87}, "sites": [["Cu", "1a", 0, 0, 0], ["Cu", "1a", 0.02, 0.3378, 0.329], ["Cu", "1a", 0.0201, 0.6614, 0.6825], ["Cu", "1a", 0.4889, 0.5051, 0.9881], ["Cu", "1a", 0.5131, 0.1687, 0.6657], ["Cu", "1a", 0.5297, 0.8339, 0.3385], ["O", "1a", 0.5074, 0.6123, 0.7985], ["F", "1a", 0.0341, 0.7054, 0.0031], ["F", "1a", 0.0576, 0.3751, 0.6683], ["F", "1a", 0.0697, 0.039, 0.3405], ["F", "1a", 0.4604, 0.0615, 0.864], ["F", "1a", 0.4696, 0.3986, 0.1882], ["F", "1a", 0.5162, 0.7308, 0.5372], ["F", "1a", 0.5484, 0.9385, 0.1396], ["F", "1a", 0.5635, 0.2774, 0.4672], ["F", "1a", 0.9469, 0.2978, 0.9908], ["F", "1a", 0.9736, 0.9658, 0.6632], ["F", "1a", 0.9863, 0.6307, 0.3294]], "relaxed_in": "r²SCAN", "starting_structure": "a calculated one from the Materials Project"}, "values": {"gap_slope_with_pressure_meV_per_GPa": null, "gap_slope_with_log_volume_eV": null, "least_direct_gap_slope_with_log_volume_eV": null, "log_moment_slope_with_log_volume": null, "hydrostatic_bulk_modulus_GPa": null}, "ground_state": {"method": "r²SCAN", "program": "dft", "energy_above_hull_meV_per_atom": 40, "band_gap_eV": 0.4, "magnetic_order": "ferrimagnetic", "kind_of_order_is_decided_in_this_method": false}, "notes_on_the_results": {"notes": ["Under pressure the cell's shape doesn't follow smoothly, so the numbers that follow may be far off, and don't count as results. With 2% less and more volume (steps of 0.02 in ln V), and the shape and atoms relaxed, in the same magnetic order, the pressure changes by +2.08 and −1.78 GPa, which is a bulk modulus of 96.5 GPa. Each 1% of volume changes a by 0.36%, b by 0.37% and c by 0.33%, and the angles too. The r²SCAN gap changes by −28 meV when squeezed and by +24 meV when stretched, so dE/d ln V is 1.31 eV and dE/dP is −13.5 meV per GPa. The least direct gap is given no slope, since the cell folds the bands of a smaller one. The integral of the spin density's size, which is 0.32 μB per atom, changes by −0.10% when squeezed and by +0.13% when stretched, so d ln m/d ln V is 0.06. The net moment doesn't change.", "The remaining notes are on the crystal's structure and ground state.", "The magnetic order is undecided, since the lowest states are too close to rank with confidence.", "Without a U, the gap in r²SCAN of a compound with moments on an open d shell can be several times too narrow."]}, "run_times": {"this_property": ["r²SCAN relaxation in a fixed cell, 11 runs (18 atoms, 210 k-points, spin-polarised): from 94 s (4 steps) to 10 min (11 steps) on 16 vCPUs, summing to 40 min.", "r²SCAN single point with band energies, 3 runs (18 atoms, 210 k-points, spin-polarised): from 48 s (bands at 105 k-points) to 2.2 min (bands at 104 k-points) on 16 vCPUs, summing to 3.9 min.", "Together these used 12 vCPU-hours."]}}